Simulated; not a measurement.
{"series": "XPS lines: the Si vacancy in a stack of SiO₂ on strained Si₀.₇₅Ge₀.₂₅(001), by its depth at interface 2, strained Si₀.₇₅Ge₀.₂₅(001) under SiO₂", "what_changes": "its depth. The atom with the hole differs too, as each member says", "about": "These values are gathered from the members' own records, and the series may have further members that aren't given here. A pair of members is compared in the methods that have both. The methods disagree on it if two put it in opposite orders, each by more than any stated margin, and it's otherwise too close to tell if one is within that margin. Signs are counted likewise. A percentage is null where the mean size is within the margin. Agreement between methods doesn't show that they're right.", "quantities": [{"quantity": "the change that the defect makes in an atom's Si 2p binding energy, in eV, with the defect in charge 0", "methods_and_checks": ["XPS binding energies by ΔSCF in VASP 6.6.1, with plane waves to 420 eV and PAW potentials, in the screened hybrid HSE06, the meta-GGA r²SCAN and the GGA PBEsol, each self-consistent. A binding energy is the total energy with one core electron taken from one atom, less the ground state's, with the atoms held. The valence electrons relax about the hole. The hole is spherical and has no spin, and the other core electrons are frozen, so there are no multiplets, spin–orbit splittings, satellites or widths. The structures were relaxed beforehand in our DFT code's HSE06. The runs have the one k-point (¼, ¼, ¼). The electron leaves the cell, and the hole's periodic images are removed by this study's own solution of Komsa and Pasquarello's model, with the layers' calculated optical permittivities. That leaves a lone hole at its nearest interface, with the thick layer on each side going on for ever, and with any layer of under 8.5 Å between them as it is. No layer has free carriers. The defect has the lowest form that a search found near its site, from starts that were built by rule or proposed by learned potentials. It's named as it was built, and its bonds show what it became. Only a few of the added and near atoms have a hole. Most near ones were picked for a bond to an added atom or for the largest change of their potential in our DFT code, so they aren't typical. Each charge has the spin that a search for lower electronic states found in our DFT code, and keeps it with the hole. Of the charges that stayed at the defect, those given are up to three that HSE06 has lowest as the Fermi level crosses the gap of Si₀.₇₅Ge₀.₂₅, with the one at its top, and the neutral one of a bare O vacancy. None under −4 was tried, and those over +4 only for some impurities and added protons. The defect's own images are removed by that model too, with static permittivities, and its cell is lined up with the clean stack at the far atoms. Each binding energy is calculated as a difference from the same line in a gas, and put on an absolute scale by the measured Si 2p at 107.3 eV in SiH₄ (as given in Ozaki, arXiv:1607.05544, 2016). A shift uses no measured value. The valence edge of Si₀.₇₅Ge₀.₂₅ is its bulk's, at the layer's middle in the clean stack, in each functional's own bands, and a crystal's includes spin–orbit coupling. Its distance from this cell's last filled level is our DFT code's, with r²SCAN's for PBEsol. A measurement from the Fermi level is higher by that level's height over the edge. Against measurements, this study's HSE06 values (r²SCAN's at metals) were off on average by 0.32 eV (28.4%) in 55 shifts of atoms at interfaces or defects (with the right sign in 50 of the 51 of 0.3 eV or more), 0.33 eV (12.1%) in 16 shifts between layers (with the right sign in 16 of the 16 of 0.3 eV or more) and 0.42 eV (42% of a typical shift of 1 eV) in 38 lines counted from another element's or from a metal's Fermi level. Our marks are 25% with nine right signs in ten for each of the first two groups, and 0.5 eV for the third. By those, the first misses. Without GeO₂'s values, whose miss led us to change Ge's PAW file, the first group was 0.29 eV (26.6%) off, and the first misses. 49 more measured values have no calculated one. A measured peak's assignment to a bonding is itself often inferred, and some were measured on another shell, as Ga's and Ge's 3d. Of the shifts in the first two groups, Si's 36 were 0.20 eV (10.8%) off. As a test of the frozen core, HSE06's shifts between gas molecules were set against all-electron ΔSCF in PySCF: Si 2p was, on average over 5 shifts, 0.26 eV (12%) too large. Each value is one atom's, in one small model, and atoms of one bonding differ by a few tenths of an eV in a glass. The core is frozen but for the hole."], "members": [{"member": "a vacancy of Si (built at Si11), 2.0 Å into the Si₀.₇₅Ge₀.₂₅ from interface 2: Si12, 3.8 Å from the defect's centre, with bonds to three Si", "note": "With the defect in charge 0, a neighbouring Si has moved into the vacant site; Si3 lies 1.8 Å from its own site in the clean stack; O185 lies 1.4 Å from its own site in the clean stack; Si8 has moved onto the site of Si11.", "HSE06": -0.79, "r²SCAN": -0.76, "PBEsol": -0.64}, {"member": "a vacancy of Si (built at Si11), 2.0 Å into the Si₀.₇₅Ge₀.₂₅ from interface 2: Si3, 2.2 Å from the defect's centre, with bonds to three O and one Si", "note": "With the defect in charge 0, a neighbouring Si has moved into the vacant site; Si3 lies 1.8 Å from its own site in the clean stack; O185 lies 1.4 Å from its own site in the clean stack; Si8 has moved onto the site of Si11.", "HSE06": 0.88, "r²SCAN": 0.89, "PBEsol": 0.81}, {"member": "a vacancy of Si (built at Si30), 4.8 Å into the Si₀.₇₅Ge₀.₂₅ from interface 2: Si21, 2.1 Å from the defect's centre, with bonds to two Si and one Ge", "HSE06": 0.14, "r²SCAN": 0.04, "PBEsol": 0.06}, {"member": "a vacancy of Si (built at Si56), 8.9 Å into the Si₀.₇₅Ge₀.₂₅ from interface 2: Si43, 2.0 Å from the defect's centre, with bonds to two Si and one Ge", "note": "Going by the potential at this atom in our DFT code's HSE06, a cell of twice the area would add +0.13 eV to its line.", "HSE06": 0.01, "r²SCAN": -0.1, "PBEsol": -0.11}], "agreement": {"margin": 0.1, "all methods": {"on_each_member's_sign": {"agree": 2, "disagree": 0, "too_close_to_tell": 2}, "on_each_pair's_order": {"agree": 6, "disagree": 0}}, "r²SCAN against HSE06": {"on_each_member's_sign": {"agree": 2, "disagree": 0, "too_close_to_tell": 2}, "on_each_pair's_order": {"agree": 6, "disagree": 0}, "mean_difference": -0.0425, "mean_absolute_difference_as_percent_of_the_mean_size": 13.7, "mean_absolute_difference_in_changes_between_members_as_percent_of_their_mean_size": 10.3}, "PBEsol against HSE06": {"on_each_member's_sign": {"agree": 2, "disagree": 0, "too_close_to_tell": 2}, "on_each_pair's_order": {"agree": 6, "disagree": 0}, "mean_difference": -0.03, "mean_absolute_difference_as_percent_of_the_mean_size": 23.1, "mean_absolute_difference_in_changes_between_members_as_percent_of_their_mean_size": 16.0}}}, {"quantity": "the change that the defect makes in an atom's Ge 2p binding energy, in eV, with the defect in charge −1", "methods_and_checks": ["XPS binding energies by ΔSCF in VASP 6.6.1, with plane waves to 420 eV and PAW potentials, in the screened hybrid HSE06, the meta-GGA r²SCAN and the GGA PBEsol, each self-consistent. A binding energy is the total energy with one core electron taken from one atom, less the ground state's, with the atoms held. The valence electrons relax about the hole. The hole is spherical and has no spin, and the other core electrons are frozen, so there are no multiplets, spin–orbit splittings, satellites or widths. The structures were relaxed beforehand in our DFT code's HSE06. The runs have the one k-point (¼, ¼, ¼). The electron leaves the cell, and the hole's periodic images are removed by this study's own solution of Komsa and Pasquarello's model, with the layers' calculated optical permittivities. That leaves a lone hole at its nearest interface, with the thick layer on each side going on for ever, and with any layer of under 8.5 Å between them as it is. No layer has free carriers. The defect has the lowest form that a search found near its site, from starts that were built by rule or proposed by learned potentials. It's named as it was built, and its bonds show what it became. Only a few of the added and near atoms have a hole. Most near ones were picked for a bond to an added atom or for the largest change of their potential in our DFT code, so they aren't typical. Each charge has the spin that a search for lower electronic states found in our DFT code, and keeps it with the hole. Of the charges that stayed at the defect, those given are up to three that HSE06 has lowest as the Fermi level crosses the gap of Si₀.₇₅Ge₀.₂₅, with the one at its top, and the neutral one of a bare O vacancy. None under −4 was tried, and those over +4 only for some impurities and added protons. The defect's own images are removed by that model too, with static permittivities, and its cell is lined up with the clean stack at the far atoms. Each binding energy is calculated as a difference from the same line in a gas. A shift uses no measured value. The valence edge of Si₀.₇₅Ge₀.₂₅ is its bulk's, at the layer's middle in the clean stack, in each functional's own bands, and a crystal's includes spin–orbit coupling. Its distance from this cell's last filled level is our DFT code's, with r²SCAN's for PBEsol. A measurement from the Fermi level is higher by that level's height over the edge. Against measurements, this study's HSE06 values (r²SCAN's at metals) were off on average by 0.32 eV (28.4%) in 55 shifts of atoms at interfaces or defects (with the right sign in 50 of the 51 of 0.3 eV or more), 0.33 eV (12.1%) in 16 shifts between layers (with the right sign in 16 of the 16 of 0.3 eV or more) and 0.42 eV (42% of a typical shift of 1 eV) in 38 lines counted from another element's or from a metal's Fermi level. Our marks are 25% with nine right signs in ten for each of the first two groups, and 0.5 eV for the third. By those, the first misses. Without GeO₂'s values, whose miss led us to change Ge's PAW file, the first group was 0.29 eV (26.6%) off, and the first misses. 49 more measured values have no calculated one. A measured peak's assignment to a bonding is itself often inferred, and some were measured on another shell, as Ga's and Ge's 3d. Of the shifts in the first two groups, Ge's 5 were 0.70 eV (39%) off, too small. As a test of the frozen core, HSE06's shifts between gas molecules were set against all-electron ΔSCF in PySCF: Ge 2p was, on average over 4 shifts, 0.04 eV (1%) too large. Each value is one atom's, in one small model, and atoms of one bonding differ by a few tenths of an eV in a glass. The core is frozen but for the hole."], "members": [{"member": "a vacancy of Si (built at Si19), 3.4 Å into the Si₀.₇₅Ge₀.₂₅ from interface 2: Ge25, 2.4 Å from the defect's centre, with bonds to three Si and one Ge", "note": "With the defect in charge −1, the defect has rebonded, and left the site at which it was built; Si10 has moved onto the site of Si19; the stack's own bond Si1–H111 has broken.", "HSE06": -0.45, "r²SCAN": -0.44, "PBEsol": -0.38}, {"member": "a vacancy of Si (built at Si30), 4.8 Å into the Si₀.₇₅Ge₀.₂₅ from interface 2: Ge27, 3.7 Å from the defect's centre, with bonds to three Si and one Ge", "HSE06": -0.55, "r²SCAN": -0.53, "PBEsol": -0.46}, {"member": "a vacancy of Si (built at Si30), 4.8 Å into the Si₀.₇₅Ge₀.₂₅ from interface 2: Ge37, 2.0 Å from the defect's centre, with bonds to three Si and one Ge", "note": "Going by the potential at this atom in our DFT code's HSE06, a cell of twice the area would add +0.13 eV to its line.", "HSE06": -0.33, "r²SCAN": -0.4, "PBEsol": -0.39}, {"member": "a vacancy of Si (built at Si56), 8.9 Å into the Si₀.₇₅Ge₀.₂₅ from interface 2: Ge71, 3.6 Å from the defect's centre, with bonds to three Si and one Ge", "HSE06": -0.53, "r²SCAN": -0.54, "PBEsol": -0.48}], "agreement": {"margin": 0.1, "all methods": {"on_each_member's_sign": {"agree": 4, "disagree": 0}, "on_each_pair's_order": {"agree": 0, "disagree": 0, "too_close_to_tell": 6}}, "r²SCAN against HSE06": {"on_each_member's_sign": {"agree": 4, "disagree": 0}, "on_each_pair's_order": {"agree": 2, "disagree": 0, "too_close_to_tell": 4}, "mean_difference": -0.0125, "mean_absolute_difference_as_percent_of_the_mean_size": 5.9, "mean_absolute_difference_in_changes_between_members_as_percent_of_their_mean_size": 39.2}, "PBEsol against HSE06": {"on_each_member's_sign": {"agree": 4, "disagree": 0}, "on_each_pair's_order": {"agree": 0, "disagree": 0, "too_close_to_tell": 6}, "mean_difference": 0.0375, "mean_absolute_difference_as_percent_of_the_mean_size": 14.5, "mean_absolute_difference_in_changes_between_members_as_percent_of_their_mean_size": 63.5}}}, {"quantity": "the change that the defect makes in an atom's Si 2p binding energy, in eV, with the defect in charge −1", "methods_and_checks": ["XPS binding energies by ΔSCF in VASP 6.6.1, with plane waves to 420 eV and PAW potentials, in the screened hybrid HSE06, the meta-GGA r²SCAN and the GGA PBEsol, each self-consistent. A binding energy is the total energy with one core electron taken from one atom, less the ground state's, with the atoms held. The valence electrons relax about the hole. The hole is spherical and has no spin, and the other core electrons are frozen, so there are no multiplets, spin–orbit splittings, satellites or widths. The structures were relaxed beforehand in our DFT code's HSE06. The runs have the one k-point (¼, ¼, ¼). The electron leaves the cell, and the hole's periodic images are removed by this study's own solution of Komsa and Pasquarello's model, with the layers' calculated optical permittivities. That leaves a lone hole at its nearest interface, with the thick layer on each side going on for ever, and with any layer of under 8.5 Å between them as it is. No layer has free carriers. The defect has the lowest form that a search found near its site, from starts that were built by rule or proposed by learned potentials. It's named as it was built, and its bonds show what it became. Only a few of the added and near atoms have a hole. Most near ones were picked for a bond to an added atom or for the largest change of their potential in our DFT code, so they aren't typical. Each charge has the spin that a search for lower electronic states found in our DFT code, and keeps it with the hole. Of the charges that stayed at the defect, those given are up to three that HSE06 has lowest as the Fermi level crosses the gap of Si₀.₇₅Ge₀.₂₅, with the one at its top, and the neutral one of a bare O vacancy. None under −4 was tried, and those over +4 only for some impurities and added protons. The defect's own images are removed by that model too, with static permittivities, and its cell is lined up with the clean stack at the far atoms. Each binding energy is calculated as a difference from the same line in a gas, and put on an absolute scale by the measured Si 2p at 107.3 eV in SiH₄ (as given in Ozaki, arXiv:1607.05544, 2016). A shift uses no measured value. The valence edge of Si₀.₇₅Ge₀.₂₅ is its bulk's, at the layer's middle in the clean stack, in each functional's own bands, and a crystal's includes spin–orbit coupling. Its distance from this cell's last filled level is our DFT code's, with r²SCAN's for PBEsol. A measurement from the Fermi level is higher by that level's height over the edge. Against measurements, this study's HSE06 values (r²SCAN's at metals) were off on average by 0.32 eV (28.4%) in 55 shifts of atoms at interfaces or defects (with the right sign in 50 of the 51 of 0.3 eV or more), 0.33 eV (12.1%) in 16 shifts between layers (with the right sign in 16 of the 16 of 0.3 eV or more) and 0.42 eV (42% of a typical shift of 1 eV) in 38 lines counted from another element's or from a metal's Fermi level. Our marks are 25% with nine right signs in ten for each of the first two groups, and 0.5 eV for the third. By those, the first misses. Without GeO₂'s values, whose miss led us to change Ge's PAW file, the first group was 0.29 eV (26.6%) off, and the first misses. 49 more measured values have no calculated one. A measured peak's assignment to a bonding is itself often inferred, and some were measured on another shell, as Ga's and Ge's 3d. Of the shifts in the first two groups, Si's 36 were 0.20 eV (10.8%) off. As a test of the frozen core, HSE06's shifts between gas molecules were set against all-electron ΔSCF in PySCF: Si 2p was, on average over 5 shifts, 0.26 eV (12%) too large. Each value is one atom's, in one small model, and atoms of one bonding differ by a few tenths of an eV in a glass. The core is frozen but for the hole."], "members": [{"member": "a vacancy of Si (built at Si19), 3.4 Å into the Si₀.₇₅Ge₀.₂₅ from interface 2: Si11, 2.4 Å from the defect's centre, with bonds to four Si", "note": "With the defect in charge −1, the defect has rebonded, and left the site at which it was built; Si10 has moved onto the site of Si19; the stack's own bond Si1–H111 has broken.", "HSE06": -0.51, "r²SCAN": -0.49, "PBEsol": -0.43}, {"member": "a vacancy of Si (built at Si30), 4.8 Å into the Si₀.₇₅Ge₀.₂₅ from interface 2: Si21, 2.3 Å from the defect's centre, with bonds to two Si and one Ge", "note": "In HSE06 and r²SCAN the hole on Si21 in charge −1 moves the unpaired electrons among the defect's atoms, which is counted in its screening, though sudden photoemission need not do that. Going by the potential at this atom in our DFT code's HSE06, a cell of twice the area would add -0.25 eV to its line.", "HSE06": -1.02, "r²SCAN": -1.0}, {"member": "a vacancy of Si (built at Si56), 8.9 Å into the Si₀.₇₅Ge₀.₂₅ from interface 2: Si43, 2.1 Å from the defect's centre, with bonds to two Si and one Ge", "HSE06": -0.61, "r²SCAN": -0.62, "PBEsol": -0.53}], "agreement": {"margin": 0.1, "all methods": {"on_each_member's_sign": {"agree": 3, "disagree": 0}, "on_each_pair's_order": {"agree": 2, "disagree": 0, "too_close_to_tell": 1}}, "r²SCAN against HSE06": {"on_each_member's_sign": {"agree": 3, "disagree": 0}, "on_each_pair's_order": {"agree": 2, "disagree": 0, "too_close_to_tell": 1}, "mean_difference": 0.01, "mean_absolute_difference_as_percent_of_the_mean_size": 2.3, "mean_absolute_difference_in_changes_between_members_as_percent_of_their_mean_size": 5.9}, "PBEsol against HSE06": {"on_each_member's_sign": {"agree": 2, "disagree": 0}, "on_each_pair's_order": {"agree": 0, "disagree": 0, "too_close_to_tell": 1}, "mean_difference": 0.08, "mean_absolute_difference_as_percent_of_the_mean_size": 14.3, "mean_absolute_difference_in_changes_between_members_as_percent_of_their_mean_size": null}}}, {"quantity": "the change that the defect makes in an atom's Ge 2p binding energy, in eV, with the defect in charge 0", "methods_and_checks": ["XPS binding energies by ΔSCF in VASP 6.6.1, with plane waves to 420 eV and PAW potentials, in the screened hybrid HSE06, the meta-GGA r²SCAN and the GGA PBEsol, each self-consistent. A binding energy is the total energy with one core electron taken from one atom, less the ground state's, with the atoms held. The valence electrons relax about the hole. The hole is spherical and has no spin, and the other core electrons are frozen, so there are no multiplets, spin–orbit splittings, satellites or widths. The structures were relaxed beforehand in our DFT code's HSE06. The runs have the one k-point (¼, ¼, ¼). The electron leaves the cell, and the hole's periodic images are removed by this study's own solution of Komsa and Pasquarello's model, with the layers' calculated optical permittivities. That leaves a lone hole at its nearest interface, with the thick layer on each side going on for ever, and with any layer of under 8.5 Å between them as it is. No layer has free carriers. The defect has the lowest form that a search found near its site, from starts that were built by rule or proposed by learned potentials. It's named as it was built, and its bonds show what it became. Only a few of the added and near atoms have a hole. Most near ones were picked for a bond to an added atom or for the largest change of their potential in our DFT code, so they aren't typical. Each charge has the spin that a search for lower electronic states found in our DFT code, and keeps it with the hole. Of the charges that stayed at the defect, those given are up to three that HSE06 has lowest as the Fermi level crosses the gap of Si₀.₇₅Ge₀.₂₅, with the one at its top, and the neutral one of a bare O vacancy. None under −4 was tried, and those over +4 only for some impurities and added protons. The defect's own images are removed by that model too, with static permittivities, and its cell is lined up with the clean stack at the far atoms. Each binding energy is calculated as a difference from the same line in a gas. A shift uses no measured value. The valence edge of Si₀.₇₅Ge₀.₂₅ is its bulk's, at the layer's middle in the clean stack, in each functional's own bands, and a crystal's includes spin–orbit coupling. Its distance from this cell's last filled level is our DFT code's, with r²SCAN's for PBEsol. A measurement from the Fermi level is higher by that level's height over the edge. Against measurements, this study's HSE06 values (r²SCAN's at metals) were off on average by 0.32 eV (28.4%) in 55 shifts of atoms at interfaces or defects (with the right sign in 50 of the 51 of 0.3 eV or more), 0.33 eV (12.1%) in 16 shifts between layers (with the right sign in 16 of the 16 of 0.3 eV or more) and 0.42 eV (42% of a typical shift of 1 eV) in 38 lines counted from another element's or from a metal's Fermi level. Our marks are 25% with nine right signs in ten for each of the first two groups, and 0.5 eV for the third. By those, the first misses. Without GeO₂'s values, whose miss led us to change Ge's PAW file, the first group was 0.29 eV (26.6%) off, and the first misses. 49 more measured values have no calculated one. A measured peak's assignment to a bonding is itself often inferred, and some were measured on another shell, as Ga's and Ge's 3d. Of the shifts in the first two groups, Ge's 5 were 0.70 eV (39%) off, too small. As a test of the frozen core, HSE06's shifts between gas molecules were set against all-electron ΔSCF in PySCF: Ge 2p was, on average over 4 shifts, 0.04 eV (1%) too large. Each value is one atom's, in one small model, and atoms of one bonding differ by a few tenths of an eV in a glass. The core is frozen but for the hole."], "members": [{"member": "a vacancy of Si (built at Si30), 4.8 Å into the Si₀.₇₅Ge₀.₂₅ from interface 2: Ge27, 3.8 Å from the defect's centre, with bonds to three Si and one Ge", "HSE06": -0.16, "r²SCAN": -0.17, "PBEsol": -0.17}, {"member": "a vacancy of Si (built at Si30), 4.8 Å into the Si₀.₇₅Ge₀.₂₅ from interface 2: Ge37, 2.0 Å from the defect's centre, with bonds to two Si and one Ge", "note": "Going by the potential at this atom in our DFT code's HSE06, a cell of twice the area would add +0.10 eV to its line.", "HSE06": 0.02, "r²SCAN": -0.08, "PBEsol": -0.11}, {"member": "a vacancy of Si (built at Si56), 8.9 Å into the Si₀.₇₅Ge₀.₂₅ from interface 2: Ge59, 2.0 Å from the defect's centre, with bonds to two Si and one Ge", "HSE06": 0.09, "r²SCAN": -0.02}, {"member": "a vacancy of Si (built at Si56), 8.9 Å into the Si₀.₇₅Ge₀.₂₅ from interface 2: Ge71, 3.6 Å from the defect's centre, with bonds to three Si and one Ge", "HSE06": 0.03, "r²SCAN": -0.02, "PBEsol": -0.03}], "agreement": {"margin": 0.1, "all methods": {"on_each_member's_sign": {"agree": 1, "disagree": 0, "too_close_to_tell": 3}, "on_each_pair's_order": {"agree": 2, "disagree": 0, "too_close_to_tell": 4}}, "r²SCAN against HSE06": {"on_each_member's_sign": {"agree": 1, "disagree": 0, "too_close_to_tell": 3}, "on_each_pair's_order": {"agree": 2, "disagree": 0, "too_close_to_tell": 4}, "mean_difference": -0.0675, "mean_absolute_difference_as_percent_of_the_mean_size": null, "mean_absolute_difference_in_changes_between_members_as_percent_of_their_mean_size": 46.1}, "PBEsol against HSE06": {"on_each_member's_sign": {"agree": 1, "disagree": 0, "too_close_to_tell": 2}, "on_each_pair's_order": {"agree": 1, "disagree": 0, "too_close_to_tell": 2}, "mean_difference": -0.0667, "mean_absolute_difference_as_percent_of_the_mean_size": null, "mean_absolute_difference_in_changes_between_members_as_percent_of_their_mean_size": 63.2}}}, {"quantity": "the change that the defect makes in an atom's Ge 2p binding energy, in eV, with the defect in charge −2", "methods_and_checks": ["XPS binding energies by ΔSCF in VASP 6.6.1, with plane waves to 420 eV and PAW potentials, in the screened hybrid HSE06, the meta-GGA r²SCAN and the GGA PBEsol, each self-consistent. A binding energy is the total energy with one core electron taken from one atom, less the ground state's, with the atoms held. The valence electrons relax about the hole. The hole is spherical and has no spin, and the other core electrons are frozen, so there are no multiplets, spin–orbit splittings, satellites or widths. The structures were relaxed beforehand in our DFT code's HSE06. The runs have the one k-point (¼, ¼, ¼). The electron leaves the cell, and the hole's periodic images are removed by this study's own solution of Komsa and Pasquarello's model, with the layers' calculated optical permittivities. That leaves a lone hole at its nearest interface, with the thick layer on each side going on for ever, and with any layer of under 8.5 Å between them as it is. No layer has free carriers. The defect has the lowest form that a search found near its site, from starts that were built by rule or proposed by learned potentials. It's named as it was built, and its bonds show what it became. Only a few of the added and near atoms have a hole. Most near ones were picked for a bond to an added atom or for the largest change of their potential in our DFT code, so they aren't typical. Each charge has the spin that a search for lower electronic states found in our DFT code, and keeps it with the hole. Of the charges that stayed at the defect, those given are up to three that HSE06 has lowest as the Fermi level crosses the gap of Si₀.₇₅Ge₀.₂₅, with the one at its top, and the neutral one of a bare O vacancy. None under −4 was tried, and those over +4 only for some impurities and added protons. The defect's own images are removed by that model too, with static permittivities, and its cell is lined up with the clean stack at the far atoms. Each binding energy is calculated as a difference from the same line in a gas. A shift uses no measured value. The valence edge of Si₀.₇₅Ge₀.₂₅ is its bulk's, at the layer's middle in the clean stack, in each functional's own bands, and a crystal's includes spin–orbit coupling. Its distance from this cell's last filled level is our DFT code's, with r²SCAN's for PBEsol. A measurement from the Fermi level is higher by that level's height over the edge. Against measurements, this study's HSE06 values (r²SCAN's at metals) were off on average by 0.32 eV (28.4%) in 55 shifts of atoms at interfaces or defects (with the right sign in 50 of the 51 of 0.3 eV or more), 0.33 eV (12.1%) in 16 shifts between layers (with the right sign in 16 of the 16 of 0.3 eV or more) and 0.42 eV (42% of a typical shift of 1 eV) in 38 lines counted from another element's or from a metal's Fermi level. Our marks are 25% with nine right signs in ten for each of the first two groups, and 0.5 eV for the third. By those, the first misses. Without GeO₂'s values, whose miss led us to change Ge's PAW file, the first group was 0.29 eV (26.6%) off, and the first misses. 49 more measured values have no calculated one. A measured peak's assignment to a bonding is itself often inferred, and some were measured on another shell, as Ga's and Ge's 3d. Of the shifts in the first two groups, Ge's 5 were 0.70 eV (39%) off, too small. As a test of the frozen core, HSE06's shifts between gas molecules were set against all-electron ΔSCF in PySCF: Ge 2p was, on average over 4 shifts, 0.04 eV (1%) too large. Each value is one atom's, in one small model, and atoms of one bonding differ by a few tenths of an eV in a glass. The core is frozen but for the hole."], "members": [{"member": "a vacancy of Si (built at Si30), 4.8 Å into the Si₀.₇₅Ge₀.₂₅ from interface 2: Ge27, 3.9 Å from the defect's centre, with bonds to three Si and one Ge", "HSE06": -1.0, "r²SCAN": -0.95, "PBEsol": -0.83}, {"member": "a vacancy of Si (built at Si30), 4.8 Å into the Si₀.₇₅Ge₀.₂₅ from interface 2: Ge37, 1.8 Å from the defect's centre, with bonds to two Si and one Ge", "HSE06": -1.21, "r²SCAN": -1.2, "PBEsol": -1.03}, {"member": "a vacancy of Si (built at Si56), 8.9 Å into the Si₀.₇₅Ge₀.₂₅ from interface 2: Ge59, 2.1 Å from the defect's centre, with bonds to three Si and one Ge", "note": "Going by the potential at this atom in our DFT code's HSE06, a cell of twice the area would add -0.10 eV to its line.", "HSE06": -0.99, "r²SCAN": -0.96, "PBEsol": -0.83}, {"member": "a vacancy of Si (built at Si56), 8.9 Å into the Si₀.₇₅Ge₀.₂₅ from interface 2: Ge71, 3.5 Å from the defect's centre, with bonds to three Si and one Ge", "HSE06": -1.0, "r²SCAN": -0.98, "PBEsol": -0.86}], "agreement": {"margin": 0.1, "all methods": {"on_each_member's_sign": {"agree": 4, "disagree": 0}, "on_each_pair's_order": {"agree": 3, "disagree": 0, "too_close_to_tell": 3}}, "r²SCAN against HSE06": {"on_each_member's_sign": {"agree": 4, "disagree": 0}, "on_each_pair's_order": {"agree": 3, "disagree": 0, "too_close_to_tell": 3}, "mean_difference": 0.0275, "mean_absolute_difference_as_percent_of_the_mean_size": 2.6, "mean_absolute_difference_in_changes_between_members_as_percent_of_their_mean_size": 19.7}, "PBEsol against HSE06": {"on_each_member's_sign": {"agree": 4, "disagree": 0}, "on_each_pair's_order": {"agree": 3, "disagree": 0, "too_close_to_tell": 3}, "mean_difference": 0.163, "mean_absolute_difference_as_percent_of_the_mean_size": 15.5, "mean_absolute_difference_in_changes_between_members_as_percent_of_their_mean_size": 19.7}}}, {"quantity": "the change that the defect makes in an atom's Si 2p binding energy, in eV, with the defect in charge −2", "methods_and_checks": ["XPS binding energies by ΔSCF in VASP 6.6.1, with plane waves to 420 eV and PAW potentials, in the screened hybrid HSE06, the meta-GGA r²SCAN and the GGA PBEsol, each self-consistent. A binding energy is the total energy with one core electron taken from one atom, less the ground state's, with the atoms held. The valence electrons relax about the hole. The hole is spherical and has no spin, and the other core electrons are frozen, so there are no multiplets, spin–orbit splittings, satellites or widths. The structures were relaxed beforehand in our DFT code's HSE06. The runs have the one k-point (¼, ¼, ¼). The electron leaves the cell, and the hole's periodic images are removed by this study's own solution of Komsa and Pasquarello's model, with the layers' calculated optical permittivities. That leaves a lone hole at its nearest interface, with the thick layer on each side going on for ever, and with any layer of under 8.5 Å between them as it is. No layer has free carriers. The defect has the lowest form that a search found near its site, from starts that were built by rule or proposed by learned potentials. It's named as it was built, and its bonds show what it became. Only a few of the added and near atoms have a hole. Most near ones were picked for a bond to an added atom or for the largest change of their potential in our DFT code, so they aren't typical. Each charge has the spin that a search for lower electronic states found in our DFT code, and keeps it with the hole. Of the charges that stayed at the defect, those given are up to three that HSE06 has lowest as the Fermi level crosses the gap of Si₀.₇₅Ge₀.₂₅, with the one at its top, and the neutral one of a bare O vacancy. None under −4 was tried, and those over +4 only for some impurities and added protons. The defect's own images are removed by that model too, with static permittivities, and its cell is lined up with the clean stack at the far atoms. Each binding energy is calculated as a difference from the same line in a gas, and put on an absolute scale by the measured Si 2p at 107.3 eV in SiH₄ (as given in Ozaki, arXiv:1607.05544, 2016). A shift uses no measured value. The valence edge of Si₀.₇₅Ge₀.₂₅ is its bulk's, at the layer's middle in the clean stack, in each functional's own bands, and a crystal's includes spin–orbit coupling. Its distance from this cell's last filled level is our DFT code's, with r²SCAN's for PBEsol. A measurement from the Fermi level is higher by that level's height over the edge. Against measurements, this study's HSE06 values (r²SCAN's at metals) were off on average by 0.32 eV (28.4%) in 55 shifts of atoms at interfaces or defects (with the right sign in 50 of the 51 of 0.3 eV or more), 0.33 eV (12.1%) in 16 shifts between layers (with the right sign in 16 of the 16 of 0.3 eV or more) and 0.42 eV (42% of a typical shift of 1 eV) in 38 lines counted from another element's or from a metal's Fermi level. Our marks are 25% with nine right signs in ten for each of the first two groups, and 0.5 eV for the third. By those, the first misses. Without GeO₂'s values, whose miss led us to change Ge's PAW file, the first group was 0.29 eV (26.6%) off, and the first misses. 49 more measured values have no calculated one. A measured peak's assignment to a bonding is itself often inferred, and some were measured on another shell, as Ga's and Ge's 3d. Of the shifts in the first two groups, Si's 36 were 0.20 eV (10.8%) off. As a test of the frozen core, HSE06's shifts between gas molecules were set against all-electron ΔSCF in PySCF: Si 2p was, on average over 5 shifts, 0.26 eV (12%) too large. Each value is one atom's, in one small model, and atoms of one bonding differ by a few tenths of an eV in a glass. The core is frozen but for the hole."], "members": [{"member": "a vacancy of Si (built at Si30), 4.8 Å into the Si₀.₇₅Ge₀.₂₅ from interface 2: Si21, 2.2 Å from the defect's centre, with bonds to three Si and one Ge", "HSE06": -1.06, "r²SCAN": -1.04, "PBEsol": -0.88}, {"member": "a vacancy of Si (built at Si56), 8.9 Å into the Si₀.₇₅Ge₀.₂₅ from interface 2: Si43, 2.1 Å from the defect's centre, with bonds to three Si and one Ge", "HSE06": -0.86, "r²SCAN": -0.85, "PBEsol": -0.73}], "agreement": {"margin": 0.1, "all methods": {"on_each_member's_sign": {"agree": 2, "disagree": 0}, "on_each_pair's_order": {"agree": 1, "disagree": 0}}, "r²SCAN against HSE06": {"on_each_member's_sign": {"agree": 2, "disagree": 0}, "on_each_pair's_order": {"agree": 1, "disagree": 0}, "mean_difference": 0.015, "mean_absolute_difference_as_percent_of_the_mean_size": 1.6, "mean_absolute_difference_in_changes_between_members_as_percent_of_their_mean_size": 5.0}, "PBEsol against HSE06": {"on_each_member's_sign": {"agree": 2, "disagree": 0}, "on_each_pair's_order": {"agree": 1, "disagree": 0}, "mean_difference": 0.155, "mean_absolute_difference_as_percent_of_the_mean_size": 16.1, "mean_absolute_difference_in_changes_between_members_as_percent_of_their_mean_size": 25.0}}}]}